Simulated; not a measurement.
{"formula": "V2RuB2", "space_group": "Cmmm", "property": "Mössbauer parameters", "of": {"nucleus": "99Ru"}, "method": {"name": "r²SCAN", "program": "dft", "known_error": "In our tests its isomer shifts missed 11 measured ones by 0.06 mm/s on average, of a range of 1.9."}, "notes": ["The parameters are for atoms at rest. Velocities are for the γ ray of 89.4 keV. The coupling is eQVzz, for the excited level's tabulated quadrupole moment Q of +231 mb (Stone, IAEA, INDC(NDS)-0833, 2021).", "The isomer shift is against Ru metal, from the density at the nucleus by a straight line that is fitted to the measured shifts of 11 sites. Four of those are complex ions, which we calculated in salts of our own choice. We haven't compared this nucleus's calculated couplings with measured ones.", "Where the asymmetry is near 1, the signs and Vzz's axis say little."], "values": {"sites": {"Ru": {"isomer_shift_mm_per_s": 0.0, "quadrupole_coupling_mm_per_s": -0.22, "Vzz_1e21_V_per_m2": -2.9, "asymmetry": 0.88, "Vzz_axis": "along b (towards a neighbouring B)"}}}, "structure": {"cell": {"a": 2.957, "b": 11.136, "c": 3.011}, "sites": [["V", "4i", 0, 0.1449, 0], ["Ru", "2c", 0.5, 0, 0.5], ["B", "4j", 0, 0.2932, 0.5]], "relaxed_in": "r²SCAN", "starting_structure": "a calculated one, made by putting other elements into a structure from the Materials Project or the Crystallography Open Database and relaxing it with the learned potential PET-OMat"}, "ground_state": {"method": "r²SCAN", "program": "dft", "energy_above_hull_meV_per_atom": 12, "magnetic_order": "none"}, "notes_on_the_results": {"notes": ["By Löwdin's projections, Ru's d orbitals hold 7.22 electrons, and dxy + dx²−y² − (dxz + dyz)/2 − dz² is +0.16, with z along the axis of Vzz. These counts move charge from anions to cations, so they compare only between sites with like neighbours, and to about 0.03 electron. A positive imbalance makes Vzz more positive, but uneven p orbitals, which aren't counted, often outweigh it."]}, "run_times": {"this_property": ["r²SCAN single point with electric field gradients (5 atoms, 8,640 k-points): 13 s on 16 vCPUs (AMD EPYC).", "r²SCAN single point with electric field gradients (5 atoms, 3,822 k-points): 21 s on 4 vCPUs (AMD EPYC).", "r²SCAN single point (5 atoms, 1,728 k-points): 9 s on 4 vCPUs (AMD EPYC).", "Together these used 5.5 vCPU-minutes."]}}